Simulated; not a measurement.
{"formula": "CaPdSi2", "space_group": "Cmcm", "property": "optical response and colour of a metal", "method": {"name": "r²SCAN", "program": "dft", "known_error": "In our tests on 21 metals, its reflectance near 633 nm missed the measured one by 4 percentage points in the median, but by 19 to 28 in copper, TiN and AuAl₂, and in an earlier test by 38 in VN."}, "notes": ["The spectrum is that of independent particles, without local fields or spin–orbit coupling. The free electrons' damping isn't calculated, but taken as 0.1 eV. The transitions between bands are smeared by 0.1 eV, and their lifetimes, which would smooth peaks and dips, are left out.", "A reflectance is a flat surface's at normal incidence, and the colour is that of its mirror reflection in daylight. They and ε are means over polarisations. The film is free-standing and has that mean ε, and the sunlight is AM1.5G. The sphere is far smaller than the wavelength, and a value for a range is a mean over photon energy. The dip is the lowest clear local minimum from 390 to 750 nm, and its place is only rough.", "The lowest plasmon is taken as the first energy at which ε₁ rises through zero with an ε₂ under 2, or under 5 if that zero is sharp. The strongest peak of energy loss can lie far higher. Over 8 eV ε₁ often grazes zero, so the plasmon can be many eV wide, and another zero could have counted. Its energy hasn't been tested against measurement."], "caution": "The crystal's structure or ground state is in some doubt; see the notes after the results.", "values": {"unscreened_plasma_energy_of_free_electrons_eV": 5.14, "least_unscreened_plasma_energy_over_polarisations_eV": 3.91, "polarisation_of_plasmon_and_onset": "along c", "lowest_plasmon_eV": 15.33, "interband_onset_eV": null, "reflectance_percent": {"450 nm": 35, "550 nm": 38, "633 nm": 44, "650 nm": 46}, "permittivity_at_633_nm": {"ε1": -1.6, "ε2": 8.7}, "dip_in_reflectance": {"wavelength_nm": 510, "reflectance_percent": 34}, "interband_ε2": {"0.5 eV": 34, "0.75 eV": 24, "1 eV": 24, "1.25 eV": 16, "1.5 eV": 11, "2 eV": 8.3, "3 eV": 11, "5 eV": 6.7}, "plasmonic_quality_−ε1/ε2_at_633_nm": 0.18, "colour_CIELAB": {"L*": 68, "a*": 5, "b*": 4, "C*": 7}, "sunlight_absorbed_by_an_opaque_piece_percent": 44, "daylight_through_a_10_nm_film_percent": 47, "width_of_hyperbolic_range_eV": 0.0, "absorption_of_a_small_sphere_in_water_um2_per_um3": {"400 to 700 nm": 22, "700 to 1350 nm": 8.7}, "mean_interband_ε2_from_800_to_2500_nm": 21}, "structure": {"cell": {"a": 4.203, "b": 17.863, "c": 3.949}, "sites": [["Ca", "4c", 0, 0.1041, 0.25], ["Pd", "4c", 0, 0.3268, 0.25], ["Si", "4c", 0, 0.4628, 0.25], ["Si", "4c", 0, 0.7524, 0.25]], "relaxed_in": "r²SCAN", "starting_structure": "a calculated one from the Open Quantum Materials Database"}, "ground_state": {"method": "r²SCAN", "program": "dft", "energy_above_hull_meV_per_atom": 43, "magnetic_order": "none"}, "notes_on_the_results": {"notes": ["The free electrons' plasma energy is 5.14 eV (5.4 along a, 3.9 along b and 5.9 along c). The plasmon is given for light polarised along c, where the crystal conducts best. That polarisation's ε₁ first rises through zero at 2.22 eV, but with an ε₂ of 7.7 that is too damped to count as a plasmon. The lowest zero that is sharp, or has little loss, is the plasmon at 15.33 eV.", "Up to 8 eV, the mean ε₂ of the transitions between bands has a local peak of 12 at 3.4 eV. For light polarised along c, the ε₂ of the transitions between bands is already over 1 at 0.3 eV, the lowest energy that is looked at, so no onset is given. A clear window, in which it stays under 1 just above the plasmon, is looked for only where the plasmon lies under 5 eV.", "At 633 nm, depending on the polarisation, it reflects 50% along a, 40% along b and 42% along c, a contrast of 10 points.", "Between 0.5 and 5 eV, a small sphere of it in water absorbs with its most prominent peak at 2.28 eV, where its cross-section for each volume is 24 μm² per μm³ and ε is −1.6 + 7.7i for the polarisation that absorbs most. By 5 eV that cross-section has risen further, to 67. The sphere's plasmon needs ε₁ near −3.5 and a small ε₂.", "From 3.38 eV to 6.74 eV, ε₁ is negative for one polarisation and positive for another, and that is the widest of several such stretches. But to count as hyperbolic it has to be larger in size than ε₂ in both, and no such range is 0.05 eV wide. Within that stretch it comes nearest at 6.40 eV, where ε is 1.9 + 6.4i along a, −2.4 + 5.0i along b and −0.47 + 4.7i along c.", "The remaining notes are on the crystal's structure and ground state.", "Learned potentials relaxed some other structures of this formula and put them higher, and DFT didn't calculate them, so one may still be lower."]}, "run_times": {"this_property": ["r²SCAN single point with independent-particle optics (8 atoms, 432 k-points, 216-point k-mesh for the optics, 102 bands, k·p interpolation between the k-points): 66 s on 4 vCPUs (AMD EPYC)."]}}